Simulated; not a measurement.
{"formula": "MgSc2Nb3N6", "space_group": "C2/m", "property": "Bader charges", "method": {"name": "r²SCAN, with Bader's analysis of the density", "program": "our DFT code", "known_error": "In our tests on over 100 crystals, our DFT code's and VASP's mean charges of an element differed by 0.01 e in the median, and by about 0.3 e at most, in perchlorates, where our DFT code's match a calculation with all the electrons."}, "notes": ["Sites are numbered by element in the order of the structure's list, and are given only where an element's atoms differ by 0.05 e or more.", "A Bader charge is not an oxidation state: in a salt it's usually smaller, and in an alloy it also counts how the atoms share the space.", "Our own script averages the atoms' charges, and gives any maximum of the density on a bond between two like atoms of a non-metal or metalloid to those atoms.", "Electrons between the atoms, as in an electride, count as an atom's unless the density has a maximum there."], "values": {"mean_charges_e": {"Mg": 1.72, "Sc": 1.82, "Nb": 1.93, "N": -1.86}, "charges_of_unlike_sites_e": {"Nb1": 1.7, "Nb2": 2.04, "N1": -1.85, "N2": -1.82, "N3": -1.9}, "mean_basin_volumes_Å3": {"Mg": 4.5, "Sc": 8.5, "Nb": 11.0, "N": 12.4}}, "structure": {"cell": {"a": 13.756, "b": 3.101, "c": 6.273, "beta": 105.4}, "sites": [["Mg", "2a", 0, 0, 0], ["Sc", "4i", 0.3363, 0, 0.6736], ["Nb", "2c", 0, 0, 0.5], ["Nb", "4i", 0.3428, 0, 0.1846], ["N", "4i", 0.1694, 0, 0.0717], ["N", "4i", 0.1694, 0, 0.5816], ["N", "4i", 0.4998, 0, 0.2432]], "relaxed_in": "r²SCAN", "starting_structure": "a calculated one from the Alexandria database"}, "ground_state": {"method": "r²SCAN", "program": "our DFT code", "energy_above_hull_meV_per_atom": 110, "magnetic_order": "none"}, "run_times": {"this_property": ["Our DFT code, r²SCAN single point with Bader charges (12 atoms, 756 k-points): 11 s on 16 vCPUs (AMD EPYC)."]}}